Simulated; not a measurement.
{"formula": "Sr2ZnN2", "space_group": "I4/mmm", "property": "large polarons", "method": {"name": "r²SCAN, by Fröhlich's model and Feynman's solution of it, from the band masses, the Born charges and the vibrations at Γ", "program": "dft", "known_error": "In our tests on six simple semiconductors and halides, the electrons' coupling lay within 20% of the value that follows from measurements in five (listed by Devreese, arXiv:cond-mat/0004497) and was half of it in CuCl (whose measured phonon we took from memory), and holes, edges of d or f bands and compounds of Pb, Bi or Po weren't tested."}, "notes": ["Masses are in electron masses, at the polar phonons' energy from each band edge, and α is the Fröhlich coupling. The model leaves out short-range forces, which can trap a carrier whatever its α.", "The remaining notes are on the crystal's structure and ground state.", "The gap in r²SCAN is typically 20 to 30% too narrow, by our tests."], "caution": "Some of these results are doubtful; see the notes after them.", "structure": {"cell": {"a": 3.853, "c": 12.778}, "sites": [["Sr", "4e", 0, 0, 0.3415], ["Zn", "2a", 0, 0, 0], ["N", "4e", 0, 0, 0.1424]], "relaxed_in": "r²SCAN", "starting_structure": "a measured one from the Crystallography Open Database"}, "values": {"electron_frohlich_coupling": 1.33, "electron_polaron_binding_meV": 61, "electron_polaron_mass_m_e": 0.48, "hole_frohlich_coupling": 2.16, "hole_polaron_binding_meV": 104, "hole_polaron_mass_m_e": 2.1, "mean_longitudinal_polar_phonon_meV": 46}, "ground_state": {"method": "r²SCAN", "program": "dft", "energy_above_hull_meV_per_atom": 0, "magnetic_order": "none"}, "notes_on_the_results": {"notes": ["ε∞ is 5.61 and ε₀ is 15.4, and 1/ε∞ − 1/ε₀, as a mean over directions, is 0.115. The longitudinal polar modes that screen most lie between 25 and 90 meV. One mean stands for them only roughly.", "Electrons, at Γ: the conductivity mass is 0.37, and α uses ⟨√m⟩² = 0.40. Summed over the polar modes, α is 1.33, and with a mean phonon of 45 meV the length √(ħ/2mω) is 14.5 Å. The polaron is bound by 61.1 meV, and its mass is 0.48. Another valley, 0.11 eV further from the gap, is left out.", "Holes, at Γ: the conductivity mass is 1.1, and α uses ⟨√m⟩² = 1.3, over 2 bands. Summed over the polar modes, α is 2.16, and with a mean phonon of 47 meV the length √(ħ/2mω) is 7.9 Å. The polaron is bound by 104 meV, and its mass is 2.1. With the band's anisotropy, the coupling is taken to add to the polaron's mass as α = 3.07 would in a round band. The bands' mixing, which is left out, would make the polaron heavier. By direction and band, the masses run from about 0.39 to 15 or more, so one mass stands for them only roughly.", "With so narrow a calculated gap, ε∞ and a light band's mass can be far off, and the polarons' values with them."]}, "run_times": {"this_property": ["r²SCAN DFPT Γ-point phonons, permittivity and Born charges with their ground state (5 atoms, 243 k-points, 400-point k-mesh for the field's response in a reduced basis): 45 s on 16 vCPUs (AMD EPYC).", "r²SCAN single point with band energies, 4 runs (5 atoms, 100 k-points): from 2 s to 3 s (both of those: bands at 4 k-points) on 4 vCPUs (AMD EPYC), summing to 10 s.", "Together these used 13 vCPU-minutes."]}}